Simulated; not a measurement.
{"series": "Loss of OMe2 from MF4(OMe2) as a neutral molecule, in the gas", "what_changes": "the central atom, M", "about": "These values are gathered from the members' own records, and the series may have further members that aren't given here. A pair of members is compared in the methods that have both. The methods disagree on it if two put it in opposite orders, each by more than any stated margin, and it's otherwise too close to tell if one is within that margin. Signs are counted likewise. A percentage is null where the mean size is within the margin. Agreement between methods doesn't show that they're right.", "quantities": [{"quantity": "the reaction's enthalpy at 298 K, in kJ/mol", "methods_and_checks": ["Single points, in Gaussian bases, on PBE0-D3(BJ) structures, with shared vibrational and spin–orbit terms. CCSD(T) is in a triple-zeta basis, with MP2's correction to quadruple zeta. A member may never have been made. The check that follows covers only the members that are marked as within it. On 25 measured binding enthalpies of neutral ligands (mostly CO on transition metals, and amines and ethers on group 13), ωB97M-V is off by a mean of 13 kJ/mol (12%), and misses the marks that were set beforehand."], "members": [{"member": "TiF4(OMe2)", "ωB97M-V": 61.5, "PBE0-D3(BJ)": 54.0, "r²SCAN-D4": 61.4, "ωB97M(2)": 63.7, "CCSD(T)": 71.0}, {"member": "ZrF4(OMe2)", "ωB97M-V": 83.4, "PBE0-D3(BJ)": 73.9, "r²SCAN-D4": 79.4, "ωB97M(2)": 84.4, "CCSD(T)": 88.3}, {"member": "HfF4(OMe2)", "ωB97M-V": 88.3, "PBE0-D3(BJ)": 77.5, "r²SCAN-D4": 83.7, "ωB97M(2)": 90.5, "CCSD(T)": 91.1}, {"member": "SiF4(OMe2)", "note": "In the lowest form found, OMe2 is only loosely held, over 1.3 times the sum of the covalent radii from the centre.", "ωB97M-V": 21.6, "PBE0-D3(BJ)": 16.7, "r²SCAN-D4": 21.6, "ωB97M(2)": 19.3, "CCSD(T)": 18.8}, {"member": "GeF4(OMe2)", "ωB97M-V": 45.4, "PBE0-D3(BJ)": 36.5, "r²SCAN-D4": 46.5, "ωB97M(2)": 43.1, "CCSD(T)": 43.1}, {"member": "SnF4(OMe2)", "ωB97M-V": 88.1, "PBE0-D3(BJ)": 79.0, "r²SCAN-D4": 89.5, "ωB97M(2)": 87.8, "CCSD(T)": 89.3}], "agreement": {"margin": 4.0, "all methods": {"on_each_member's_sign": {"agree": 6, "disagree": 0}, "on_each_pair's_order": {"agree": 12, "disagree": 0, "too_close_to_tell": 3}}, "PBE0-D3(BJ) against ωB97M-V": {"on_each_member's_sign": {"agree": 6, "disagree": 0}, "on_each_pair's_order": {"agree": 13, "disagree": 0, "too_close_to_tell": 2}, "mean_difference": -8.45, "mean_absolute_difference_as_percent_of_the_mean_size": 13.1, "mean_absolute_difference_in_changes_between_members_as_percent_of_their_mean_size": 7.4}, "r²SCAN-D4 against ωB97M-V": {"on_each_member's_sign": {"agree": 6, "disagree": 0}, "on_each_pair's_order": {"agree": 14, "disagree": 0, "too_close_to_tell": 1}, "mean_difference": -1.03, "mean_absolute_difference_as_percent_of_the_mean_size": 2.9, "mean_absolute_difference_in_changes_between_members_as_percent_of_their_mean_size": 9.4}, "ωB97M(2) against ωB97M-V": {"on_each_member's_sign": {"agree": 6, "disagree": 0}, "on_each_pair's_order": {"agree": 13, "disagree": 0, "too_close_to_tell": 2}, "mean_difference": 0.0833, "mean_absolute_difference_as_percent_of_the_mean_size": 2.7, "mean_absolute_difference_in_changes_between_members_as_percent_of_their_mean_size": 7.7}, "CCSD(T) against ωB97M-V": {"on_each_member's_sign": {"agree": 6, "disagree": 0}, "on_each_pair's_order": {"agree": 12, "disagree": 0, "too_close_to_tell": 3}, "mean_difference": 2.22, "mean_absolute_difference_as_percent_of_the_mean_size": 6.1, "mean_absolute_difference_in_changes_between_members_as_percent_of_their_mean_size": 17.5}}}, {"quantity": "the length of the bond that breaks, in Å", "methods_and_checks": ["Relaxed in PBE0-D3(BJ), in the DFT code. On 33 measured gas-phase bond lengths, PBE0-D3(BJ) is off by a mean of 0.009 Å (0.5%), and passes the marks that were set beforehand."], "members": [{"member": "TiF4(OMe2)", "PBE0-D3(BJ)": 2.263}, {"member": "ZrF4(OMe2)", "PBE0-D3(BJ)": 2.37}, {"member": "HfF4(OMe2)", "PBE0-D3(BJ)": 2.342}, {"member": "GeF4(OMe2)", "PBE0-D3(BJ)": 2.201}, {"member": "SnF4(OMe2)", "PBE0-D3(BJ)": 2.249}]}]}